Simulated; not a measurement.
{"formula": "InAlN2", "space_group": "I-42d", "property": "point defect", "of": {"defect": "interstitial N"}, "method": {"name": "r²SCAN supercell at one k-point, searched from several starting structures in PBEsol, relaxed in VASP, given its energies by single points in our DFT code, corrected for its size, and set against HSE06's band edges", "program": "VASP 6.6.1 for the supercells' structures, with our DFT code for their energies, our DFT code for the band edges and the permittivity, and pydefect 0.10.1 for the correction", "known_error": "This sort of defect wasn't checked systematically, but donors' levels deeper than 0.1 eV were 0.4 eV from measured ones on average, and anion vacancies' 0.6 eV; formation energies were 0.5 eV off for Schottky and Frenkel pairs, nearly all in halides, and a like calculation of neutral oxygen vacancies was 0.8 eV off. All those tests but the oxygen vacancies' had VASP's energies for the supercells, and not our DFT code's. The cells weren't relaxed again in our DFT code, which would usually change the energies only slightly. A capture's relaxation and emission peak are more sensitive to that."}, "notes": ["Charges from +3 to −3 were calculated, in a supercell of 80 atoms whose images lie 10.3 Å apart. There, at one mean-value k-point, away from Γ, VASP relaxed 24 defect structures with PBEsol, and then, with r²SCAN, the best at each charge that the defect held. A relaxation stops, often at its first step in the second functional, once it is predicted to gain under 4 meV more in the first or 8 meV in the second, and that gain is counted. One that runs out of steps may have up to 50 meV left. The size correction (after Kumagai and Oba) uses a static permittivity of 10.1 to 10.4 by axis.", "The remaining notes are on the crystal's structure and ground state.", "The gap in r²SCAN is typically 20 to 30% too narrow, by our tests."], "caution": "Some of these results are doubtful; see the notes after them.", "values": {"host_band_gap_eV": 2.54, "stable_charges": [3, 2, 1, 0], "further_charges_may_be_stable": true, "transition_levels": [{"charges": "+3/+2", "above_valence_band_eV": 0.18, "below_conduction_band_eV": 2.35}, {"charges": "+2/+1", "above_valence_band_eV": 0.8, "below_conduction_band_eV": 1.74}, {"charges": "+1/0", "above_valence_band_eV": 2.05, "below_conduction_band_eV": 0.48}], "formation_energy_with_fermi_level_at_valence_band_top_eV": {"+3": 1.18, "+2": 1.36, "+1": 2.16, "0": 4.22, "-1": 7.18}, "formation_energy_with_fermi_level_in_mid_gap_eV": 3.43, "growth_for_these_energies": {"chemical_potentials_from_elements_at_0_K_eV": {"N": -0.2}, "in_equilibrium_with": ["the phases into which the crystal would decompose, in its place", "elemental In", "solid AlN from the Materials Project"]}, "unpaired_electrons": {"+3": 0, "+2": 1, "+1": 2, "0": 1}, "capture_of_a_carrier": {"charge_before": 2, "captures": "electron", "zero_phonon_line_eV": 1.74, "relaxation_energy_eV": 0.7, "mean_phonon_energy_meV": 125, "huang_rhys_factor": 5.6, "classical_barrier_to_nonradiative_capture_eV": 0.38, "emission_peak_if_radiative_eV": 1.03, "emission_width_at_300_K_eV": 0.7}}, "structure": {"cell": {"a": 4.707, "c": 9.184}, "sites": [["In", "4a", 0, 0, 0], ["Al", "4b", 0, 0, 0.5], ["N", "8d", 0.2985, 0.25, 0.125]], "relaxed_in": "r²SCAN", "starting_structure": "a calculated one from the Alexandria database"}, "ground_state": {"method": "r²SCAN", "program": "our DFT code", "energy_above_hull_meV_per_atom": 35, "magnetic_order": "none"}, "notes_on_the_results": {"notes": ["Aligned by the mean electrostatic potential, HSE06's valence-band top lies 0.59 eV below r²SCAN's, and its conduction-band bottom 0.11 eV above r²SCAN's, whose gap is 1.84 eV with the supercell's settings. Unless it is said below, a deep level stays put while those edges move, so its depth changes by that edge's shift.", "The formation energies and levels are from single points in our DFT code with r²SCAN, at the same k-point, on the structures that VASP relaxed: the perfect cell's and the defect's at charges of +3, +2, +1, 0, −1, −2 and −3. The elements' energies are our DFT code's too, as the chemical potentials are. The structures, the spins, the orbitals that decide which states count and the relaxation that follows a capture are VASP's. So are r²SCAN's own gap and band edges above.", "No negative state was found to be stable in the gap (though the crossing (0/−1) lies only 0.43 eV inside the conduction band).", "At a charge of 0, with one unpaired electron and 60% of the atoms' spin on one N, it has 1 N at 1.40 Å. At a charge of +1, with two unpaired electrons and 79% of the atoms' spin on two N, it has 1 N at 1.30 Å. At a charge of +2, with one unpaired electron and 75% of the atoms' spin on two N, it has 1 N at 1.21 Å. At a charge of +3, it has 1 N at 1.16 Å.", "By these energies the crystal can't form from N₂ at 1000 K and 1 bar (−1.03 eV for N), so, of the growths that its competing phases allow, the one that needs the least of that gas is taken, whether or not it is the best. These energies put the crystal 35 meV per atom above its competing phases of other formulas, so it is taken as level with them, which narrows the chemical potentials' range or fixes them. From its element at 0 K, whatever else that would form, it costs 0.20 eV less.", "At a charge of +2 the defect can capture an electron from the conduction-band bottom, which frees 1.74 eV. The atoms then move, by 1.7 amu^½ Å in mass-weighted distance, and give 0.70 eV to phonons, so the emission peaks at 1.03 eV. Of that relaxation, 0.14 eV is the correction for the cell's size, mostly for the ions' polarisation beyond it. The motion and its forces are only those within the cell. By the forces that set off that motion, the phonons' mean energy is 125 meV, and so the Huang–Rhys factor is 5.6. That makes the band 0.70 eV wide at half its height in the cold, and 0.70 eV at 300 K. The two states' parabolas cross 0.38 eV up, which is the classical barrier to capture without light. Any error in HSE06's gap passes into these energies. Stiff modes rule the phonons' mean energy, so the Huang–Rhys factor is a lower bound. In our tests in GaN, this method's emission peaks were 0.15 to 0.9 eV too low.", "That near the valence-band top, and at so high a charge, (+3/+2) may not lie in the gap at all, given the error of the correction for the cell's size. The search stops at a charge of +3, though the defect has more electrons to lose. So a level may be missing, and the formation energy too high where the Fermi level is low.", "With the Fermi level at the valence-band top, the formation energy is 11.86 eV at a charge of −2 and 15.53 eV at −3. By these runs those charges are never stable, and in a larger cell the defect may not keep them.", "The size correction reaches 1.8 eV, so the energy at a charge of +3 is less sure. The level (+3/+2) lies inside r²SCAN's own valence band, and would leave the gap if it moved with that edge to HSE06's. Each charge's spin was chosen in PBEsol, at a k-point that splits degenerate levels, so a higher one may be the true one. Only its likeliest places were calculated, so a lower one may have been missed. Only the nearest neighbours are listed, so longer bonds may be left out. HSE06 often makes so wide a gap too narrow, by a few tenths of an eV or, in the widest, by over 2 eV, so levels may lie further from one edge or both than is given, and one just inside the true gap may be missed. The edges' error also passes into the formation energies of charged states, and of those with a shallow or localised carrier.", "The remaining notes are on the crystal's structure and ground state.", "Another structure of this formula, one from the Materials Project in space group Pna2_1, lies 22 meV per atom below the crystal."]}, "run_times": {"this_property": ["Our DFT code, r²SCAN single point, 9 runs: from 5 s (8 atoms, 5×5×5 k-mesh) to 45 s (81 atoms, 1 k-point, spin-polarised, charged cell) on 4 vCPUs, summing to 4.3 min.", "Our DFT code, HSE06 single point (8 atoms, 5×5×5 k-mesh): 16 s on 16 vCPUs (AMD EPYC).", "Our DFT code, r²SCAN single point with band energies (8 atoms, 6×6×6 k-mesh, bands at 4 k-points): 7 s on 4 vCPUs (AMD EPYC).", "Our DFT code, r²SCAN DFPT Γ-point phonons, permittivity and Born charges with their ground state (8 atoms, 128 k-points, further k-points of its own for the field's response): 21 s on 16 vCPUs (AMD EPYC).", "pydefect, finite-size charge corrections, 30 runs: 2 to 4 s each on 4 vCPUs, summing to 63 s.", "Its runs, timed or not, include those on the perfect crystal, and any on an element, but not those behind its hull of competing phases."]}}